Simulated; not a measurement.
{"formula": "TaS3", "space_group": "P2_1/m", "property": "vacancy", "of": {"defect": "Ta vacancy", "site": ["Ta", "2e", 0.339, 0.25, 0.041], "charge": 0}, "method": {"name": "r²SCAN+rVV10 supercell, relaxed in a fixed cell", "program": "dft", "known_error": "In 25 pure metals the vacancy's energy was 0.3 eV from the measured one on average and up to 1.1 eV off; no alloy or metallic compound was checked, and of magnetic compounds only two oxides, whose O vacancies were 0.3 and 0.9 eV too high."}, "notes": ["It is in a supercell of 72 atoms that repeats every 9.6 Å.", "In the compound the chemical potential of Ta is at most its element's, and wherever it is lower, the vacancy costs less by as much.", "An element's sites are numbered in the order in which the structure lists them.", "The values leave out spin–orbit coupling."], "caution": "Some of these results are doubtful; see the notes after them.", "values": {"formation_energy_with_its_atom_put_in_its_element_eV": 4.56, "the_same_with_no_atom_moved_eV": 5.54, "element_as": "bcc Ta (space group Im-3m)", "change_of_net_moment_muB": null}, "structure": {"cell": {"a": 9.562, "b": 3.349, "c": 14.738, "beta": 107.68}, "sites": [["Ta", "2e", 0.0241, 0.25, 0.3815], ["Ta", "2e", 0.339, 0.25, 0.041], ["Ta", "2e", 0.3945, 0.25, 0.7023], ["S", "2e", 0.1265, 0.25, 0.5643], ["S", "2e", 0.4053, 0.25, 0.2238], ["S", "2e", 0.4612, 0.25, 0.9062], ["S", "2e", 0.5847, 0.25, 0.4159], ["S", "2e", 0.7706, 0.25, 0.2535], ["S", "2e", 0.7717, 0.25, 0.5995], ["S", "2e", 0.8251, 0.25, 0.0693], ["S", "2e", 0.8397, 0.25, 0.9315], ["S", "2e", 0.9344, 0.25, 0.7343]], "relaxed_in": "r²SCAN+rVV10", "starting_structure": "a measured one from the Crystallography Open Database"}, "ground_state": {"method": "r²SCAN+rVV10", "program": "dft", "energy_above_hull_meV_per_atom": 0, "magnetic_order": "none"}, "notes_on_the_results": {"notes": ["Of the sites that DFT relaxed, the cheapest is Ta2.", "Relaxing moves the nearest atoms: 8 S by between 0.08 Å inwards and 0.43 Å outwards. The only distance that shortens by 0.4 Å or more, to under 3.6 Å, is S–S, from 2.83 to 2.07 Å.", "A learned potential (PET-OMat) gave DFT its first guesses. It also pushed the atoms around this vacancy to look for other minima, and the lowest that it reached in that way led DFT to a higher form. From the undistorted crystal, DFT reached the same energy. Also relaxed: Ta2 from a pushed guess, 0.19 eV higher (its largest move is S's 0.42 Å and its shortest new contact is S–S at 2.25 Å); Ta1, 0.69 eV higher (its largest move is S's 0.17 Å). A further site was relaxed only with that potential, which puts Ta3 higher, though it can misrank them.", "It came out with a moment of 0.4 μB, which isn't settled, since r²SCAN gives false moments to some non-magnetic metals."]}, "run_times": {"this_property": ["The learned potential PET-OMat, relaxations of a supercell with a vacancy (71 atoms, 3 defect positions): 2.0 min on 16 vCPUs (AMD EPYC).", "r²SCAN+rVV10 relaxation in a fixed cell, 7 runs (12 k-points): from 45 s (71 atoms, 7 steps) to 85 s (71 atoms, spin-polarised, 4 steps) on 16 vCPUs (AMD EPYC), summing to 7.5 min.", "r²SCAN+rVV10 single point, 13 runs: from 8 s (24 atoms, 36 k-points) to 7.6 min (71 atoms, 96 k-points, spin-polarised) on 16 vCPUs (AMD EPYC), summing to 18 min.", "Together these used 7.5 vCPU-hours.", "Its runs, timed or not, include those on the perfect crystal, but not any shared ones behind its element's energy."]}}